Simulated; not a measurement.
{"material": "amorphous Si₃₅Zr₁₅Te₅₀ oxide", "nominal_atomic_percent": {"O": 66.67, "Si": 11.67, "Te": 16.67, "Zr": 5.0}, "how_its_cells_were_made": "The learned potential PET-MAD-S 1.6 cooled 6 melts of about 101 atoms (starting temperature 3600 to 4100 K) at 80 to 90 K/ps, with its pressure corrected to DFT's, to 45% of their starting temperature, and then to 300 K in a few ps. VASP, in r²SCAN+rVV10 without spin, then relaxed each glass's atoms and volume at 0 K. Springs kept the hot anions from pairing. So fast a quench leaves more disorder than a real glass has, and the composition may really crystallise or unmix.", "cell": "Number 4 of 6. One cell's values scatter about the glass's.", "atoms_in_the_cell": {"O": 68, "Si": 12, "Te": 17, "Zr": 5}, "structure": {"method": "A learned potential's quench, last relaxed in r²SCAN+rVV10 by our DFT code.", "cubic_cell_side_angstrom": 11.646, "positions_angstrom": {"O": [[3.09, 0.36, 3.0], [0.13, 9.63, 5.91], [0.56, 0.19, 4.02], [7.49, 10.91, 6.32], [3.66, 1.1, 8.81], [6.45, 7.97, 9.24], [2.44, 8.76, 10.24], [1.68, 6.4, 9.15], [9.65, 7.52, 5.23], [11.55, 9.25, 3.01], [4.4, 4.34, 5.1], [10.51, 5.18, 3.11], [4.52, 10.0, 8.81], [0.01, 7.71, 7.46], [5.68, 2.04, 4.79], [8.38, 10.96, 9.0], [0.1, 4.16, 8.01], [4.15, 7.09, 5.07], [11.38, 1.41, 0.22], [10.24, 3.37, 10.07], [2.91, 9.75, 4.62], [6.61, 2.28, 2.18], [10.15, 11.54, 2.05], [6.78, 0.36, 11.22], [5.05, 9.59, 11.62], [7.39, 6.8, 4.02], [1.07, 3.26, 10.49], [7.95, 5.28, 1.71], [8.01, 3.07, 11.38], [5.55, 2.64, 9.81], [8.25, 4.97, 9.55], [0.05, 5.29, 5.41], [0.09, 1.64, 8.69], [10.49, 11.6, 7.11], [8.18, 2.4, 8.79], [3.15, 1.96, 5.29], [3.79, 11.09, 6.59], [8.63, 7.03, 8.18], [9.52, 7.59, 2.37], [7.12, 8.01, 6.32], [4.89, 3.93, 0.35], [7.78, 9.6, 11.41], [5.48, 10.16, 4.63], [0.05, 2.18, 6.12], [4.89, 2.83, 7.21], [2.45, 8.74, 7.06], [0.25, 3.66, 1.42], [10.76, 6.38, 9.83], [4.22, 6.97, 8.45], [9.61, 8.8, 9.82], [6.15, 0.69, 8.12], [0.13, 8.18, 0.05], [3.57, 4.61, 9.37], [9.94, 11.1, 11.13], [1.26, 7.41, 5.03], [2.67, 5.4, 6.91], [0.15, 9.89, 8.78], [0.84, 7.05, 2.3], [7.32, 0.17, 3.74], [9.43, 2.89, 2.6], [2.2, 1.96, 0.83], [9.61, 3.69, 5.75], [1.47, 0.22, 6.86], [4.47, 6.63, 11.25], [4.67, 0.99, 0.89], [0.66, 10.66, 0.81], [7.96, 9.36, 4.28], [9.71, 1.19, 4.53]], "Si": [[0.11, 0.99, 7.21], [5.07, 1.86, 8.5], [3.01, 5.88, 8.45], [8.9, 10.17, 10.35], [1.07, 8.31, 6.33], [8.63, 3.43, 9.93], [7.01, 10.6, 4.82], [10.99, 11.55, 0.62], [11.63, 3.14, 9.3], [4.49, 2.8, 5.63], [8.11, 7.9, 5.0], [0.81, 2.61, 0.32]], "Te": [[9.01, 6.83, 10.08], [10.63, 10.87, 3.77], [10.55, 5.09, 6.82], [6.41, 10.59, 0.72], [6.74, 6.85, 7.81], [7.77, 7.06, 2.14], [7.37, 2.09, 3.84], [10.8, 2.71, 4.5], [10.53, 9.62, 7.43], [2.96, 5.68, 5.06], [5.08, 5.03, 10.48], [7.99, 0.7, 7.69], [3.58, 1.89, 2.11], [9.99, 4.31, 1.53], [2.99, 11.0, 8.38], [4.21, 9.17, 5.86], [1.17, 8.81, 1.47]], "Zr": [[4.35, 8.39, 10.07], [0.63, 8.0, 9.71], [11.17, 6.97, 3.75], [2.42, 0.09, 4.95], [6.22, 2.28, 0.11]]}}, "density": {"method": "The volume that VASP's r²SCAN+rVV10 gave after the learned potential's quench.", "known_error": "It was 4% from the measured density (root mean square) in 45 oxide glasses and dense films.", "g_per_cm3": 4.26}, "thermal_conductivity": {"method": "Calculated by the harmonic theory of Allen and Feldman, in r²SCAN+rVV10 without spin, by our plane-wave PAW DFT code. That relaxed the cell's atoms again at its volume, to 0.003 eV/Å, and found its force constants by perturbation theory, at 500 eV and Γ. They were interpolated to 4×4×4 wavevectors, with the long-ranged forces of the Born charges. A mode's diffusivity sums its couplings to the others by the heat flux, and we gave that sum's delta function a Gaussian's standard deviation of 1.1 meV, which is four spacings of the lower half of the modes. The modes have Bose–Einstein statistics, and the structure is frozen at every temperature. Anharmonicity, the long free paths of sound waves, any electrons' heat and a film's interfaces are left out.", "known_error": "It usually reads low, and it failed its check on films. For about 55 bulk oxide glasses at room temperature, it gave a median 0.8 of the measured value, and 0.65 to 1.1 for eight in ten. About a quarter of those were measured as diffusivities, which we multiplied by our own heat capacities. For 19 oxide and nitride films the median was 0.8 too, but that range was 0.5 to 1.6, and it predicted the changes between one laboratory's films no better than assuming none. In–Zn and In–Ga–Zn oxides read 0.45 to 0.75, and no oxide of Hf or Zr could be checked. Other temperatures are nearly unchecked, and the cold values can be much lower still, as Si₃N₄'s was at 100 K.", "at_300_k_w_per_m_k": 0.512, "along_x_y_and_z_at_300_k_w_per_m_k": [0.475, 0.561, 0.498], "by_temperature_w_per_m_k": {"100 K": 0.3, "150 K": 0.387, "200 K": 0.444, "250 K": 0.483, "300 K": 0.512, "400 K": 0.55, "500 K": 0.573, "600 K": 0.588}}, "dielectric_response": {"method": "Perturbation theory in r²SCAN+rVV10 by our DFT code, on a shifted 2×2×2 mesh, with the ions' part from the harmonic modes at Γ. One soft mode can dominate that part in a cell.", "known_error": "These weren't themselves checked against measurements. In 356 oxide cells both constants were a median 2% above those of a method in VASP, whose static constant erred by about 25% against measured oxides. That one was 1.6 to 1.8 times too high for five of nine films with much La or Zr, and only 0.4 to 0.6 of the four highest measured constants, those of Nb₂O₅, SrTa₂O₆, LaLuO₃ and a bismuth borate.", "electronic_dielectric_constant": 3.42, "static_dielectric_constant": 10.9, "mean_born_charges_e": {"O": -1.98, "Si": 3.65, "Te": 3.82, "Zr": 5.18}}, "run_times": ["r²SCAN+rVV10 relaxation, perturbation theory with a field and Allen–Feldman sums in our DFT code (102 atoms): 704 s on 16 vCPUs (AMD EPYC)."]}